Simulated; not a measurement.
{"formula": "InGa2N3", "space_group": "Cmc2_1", "property": "point defect", "of": {"defect": "V on Ga's site"}, "method": {"name": "HSE06 supercell at one k-point, with the atoms held where r²SCAN left them after a search in PBEsol, and corrected for its size", "program": "VASP 6.6.1, with our DFT code for the band gap and the permittivities, and pydefect 0.10.1 for the correction", "known_error": "Twelve levels of V to Ni in five semiconductors, none an oxide or halide, lay 0.2 eV too near the valence band on average and up to 0.75."}, "notes": ["Charges from +2 to 0 were calculated, in a supercell of 72 atoms whose images lie 9.9 Å apart. There, at one mean-value k-point, away from Γ, VASP relaxed 14 defect structures with PBEsol, and then, with r²SCAN, the best at each charge that the defect held. A relaxation stops, often at its first step in the second functional, once it is predicted to gain under 4 meV more in the first or 8 meV in the second, and that gain is counted. One that runs out of steps may have up to 50 meV left. The size correction (after Kumagai and Oba) uses a static permittivity of 10.6 to 12.0 by axis.", "VASP then ran HSE06 on four of the defect's structures and on the perfect cell, with the atoms held. Those are the states that were stable in r²SCAN or might become so, with any other spin that lay lowest in PBEsol but that neither of the two could hold, and the hybrid hasn't tested any other charge. The valence-band top is the perfect cell's highest level, moved by r²SCAN's step from its k-point to the true top, and the gap of 2.2 eV is HSE06's by our DFT code.", "Only the nearest neighbours are listed, so longer bonds may be left out.", "The remaining notes are on the crystal's structure and ground state.", "The gap in r²SCAN is typically 20 to 30% too narrow, by our tests."], "caution": "Some of these results are doubtful; see the notes after them.", "values": {"host_band_gap_eV": 2.16, "stable_charges": [2, 1, 0], "further_charges_may_be_stable": true, "transition_levels": [{"charges": "+2/+1", "above_valence_band_eV": 1.01, "below_conduction_band_eV": 1.15}, {"charges": "+1/0", "above_valence_band_eV": 1.83, "below_conduction_band_eV": 0.33}]}, "structure": {"cell": {"a": 9.919, "b": 5.72, "c": 5.335}, "sites": [["In", "4a", 0, 0.1751, 0], ["Ga", "8b", 0.1705, 0.3366, 0.4968], ["N", "4a", 0, 0.1926, 0.5935], ["N", "8b", 0.1804, 0.3467, 0.1304]], "relaxed_in": "r²SCAN", "starting_structure": "a calculated one from the Materials Project"}, "ground_state": {"method": "r²SCAN", "program": "our DFT code", "energy_above_hull_meV_per_atom": 12, "magnetic_order": "none"}, "notes_on_the_results": {"notes": ["As the Fermi level rises through the gap, the defect's charge goes from +2 to +1, then 0. (+2/+1) lies 1.01 eV above the valence-band top and 1.15 eV below the conduction-band bottom. (+1/0) lies 1.83 eV above the valence-band top and 0.33 eV below the conduction-band bottom. No negative state was found to be stable in the gap.", "Counting from the valence-band top, the study from r²SCAN's energies, in the same gap, has (+2/+1) at 1.44 eV; (+1/0) unsettled at 2.12 eV. That study's energy at a charge of +1 isn't plain r²SCAN's, whose self-interaction tends to spread a carrier. The trapped electron's energy is taken from its orbital, as calculated in the same structure without that carrier.", "At a charge of +2, it has 4 N at 1.84 Å, where Ga had 4 N at 1.95 Å. At a charge of +1, with one unpaired electron and 88% of the atoms' spin on one V, it has 4 N at 1.90 Å, where Ga had 4 N at 1.95 Å. At a charge of 0, with two unpaired electrons and 91% of the atoms' spin on one V, it has 4 N at 1.97 Å, where Ga had 4 N at 1.95 Å.", "With self-interaction taken out, the study in r²SCAN traps an electron 0.72 eV from the conduction-band bottom, at a charge of +1. Methods can differ by half an eV or more on such a carrier, even on one structure.", "Where V has a partly filled d or f shell, its levels are less sure, since its structures and spins come from semilocal functionals, and a hybrid too can misplace such a shell. No run was made at a negative charge, since the search stops where PBEsol shows no level of the defect's own for more electrons, so such a state isn't ruled out."]}, "run_times": {"this_property": ["Our DFT code, r²SCAN single point (12 atoms, 72 k-points): 5 s on 4 vCPUs (Intel Xeon 6975P-C).", "Our DFT code, HSE06 single point (12 atoms, 90 k-points): 46 s on 16 vCPUs (AMD EPYC).", "Our DFT code, r²SCAN single point with band energies (12 atoms, 150 k-points, bands at 4 k-points): 10 s on 4 vCPUs (AMD EPYC 9R45).", "Our DFT code, r²SCAN DFPT Γ-point phonons, permittivity and Born charges with their ground state (12 atoms, 144 k-points, 576-point k-mesh for the density and further k-points of its own for the field's response): 6.2 min on 4 vCPUs (AMD EPYC).", "pydefect, finite-size charge corrections, 18 runs: 2 to 4 s each on 4 vCPUs (AMD EPYC), summing to 58 s.", "Its runs, timed or not, include those on the perfect crystal, and the semilocal search for the defect's structures."]}}